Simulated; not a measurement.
{"formula": "Tm2S3", "space_group": "Ia-3", "property": "an insulator's quasiparticle gap, as photoemission measures it", "method": {"name": "G₀W₀, starting from the crystal as relaxed in r²SCAN", "program": "dft", "settings": {"start": "r²SCAN"}, "as_run": ["G₀W₀ from r²SCAN, by the DFT code, on the structure that r²SCAN relaxed in the DFT code, with the screening's full dependence on frequency and without spin–orbit coupling or phonons."], "by_quantity": ["band gap, least direct gap: G₀W₀ from r²SCAN"], "in_general": "One step of many-body perturbation theory corrects a starting functional's band edges for screened exchange and correlation. Excitons, phonons and spin–orbit coupling, which usually lower absorption edges, are left out. Started from r²SCAN it averaged 0.1 eV above 24 simple solids' measured gaps, and started from HSE06 0.3, scattering by 0.2. From r²SCAN, shallow filled d levels left gaps too narrow, by 1.4 eV in CuCl and 0.5 in ZnO, probably partly because our basis is incomplete. The DFT code calculates the quasiparticle levels. Our own scripts extrapolate them in plane waves and k-points, interpolate the corrections onto the crystal's denser bands, and for heavy atoms may estimate spin–orbit coupling from its effect in r²SCAN.", "caveats": ["Our PAW files hold the 4f electrons of Tm in the core, as those of a trivalent ion, so its 4f moments and levels are left out unless a method treats that shell by name."]}, "notes": ["G₀W₀ from r²SCAN, by the DFT code, on the structure that r²SCAN relaxed in the DFT code, with the screening's full dependence on frequency and without spin–orbit coupling or phonons.", "The 4f electrons of Tm are held in the core, so this is the gap between the other bands, and any 4f level inside it is missed. There is no harder PAW file with that core, so every run has the usual one for Tm."], "values": {"band_gap_by_G₀W₀_from_r²SCAN_in_eV": 3.87, "least_direct_gap_by_G₀W₀_from_r²SCAN_in_eV": 3.87, "excess_of_the_least_direct_gap_over_the_band_gap_by_G₀W₀_from_r²SCAN_in_eV": 0}, "structure": {"cell": {"a": 12.488}, "sites": [["Tm", "8a", 0, 0, 0], ["Tm", "24d", 0.2981, 0, 0.25], ["S", "48e", 0.0892, 0.1434, 0.6335]], "relaxed_in": "r²SCAN", "starting_structure": "a measured one from the Crystallography Open Database"}, "notes_on_the_results": {"notes": ["Band gap by G₀W₀: 3.87 eV, direct, at Γ.", "In r²SCAN, G₀W₀'s two edge states lie 2.64 eV apart. With bare exact exchange in place of r²SCAN's exchange and correlation they would lie 9.5 eV apart, so screening takes back 5.6 eV. The quasiparticles' weights Z are 0.78 at the top and 0.81 at the bottom.", "Convergence: 8 k-points, with the screening and the empty bands cut off at 100 eV, give an unconverged 3.67 eV. Extrapolating the mesh, from 2 and 8 points, changes that by +0.01 eV. Extrapolating the basis, by runs with harder PAW files and cutoffs of up to 260 eV on a coarser mesh, and by a remainder that is fitted to higher cutoffs in small cells, changes it by +0.18 eV. The numerical error is about ±0.06 eV, mostly from the basis."], "on_the_method": {"caveats": ["The numerical error is about ±0.06 eV, mostly from the basis."], "uncertainty_of_the_calculation": {"band gap": "0.06 eV"}}}, "run_times": {"this_calculation": ["G₀W₀@r²SCAN quasiparticle energies with their ground state, 3 runs (40 atoms): from 24 s (1 k-point, 2,371 bands, 100 eV screening cutoff) to 41 s (2 k-points, 2,371 bands, 100 eV screening cutoff) on 16 vCPUs (AMD EPYC), summing to 98 s.", "G₀W₀@r²SCAN quasiparticle energies with their ground state, 3 runs (40 atoms): from 89 s (2×2×2 k-mesh, 2,371 bands, 100 eV screening cutoff) to 8.2 min (1 k-point, 9,429 bands, 260 eV screening cutoff) on 60 vCPUs, summing to 12 min.", "Together these used 13 vCPU-hours."]}}